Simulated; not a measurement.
{"formula": "Ag2RhF6", "space_group": "P2_1/c", "property": "electric field gradients and quadrupole couplings", "method": {"name": "r²SCAN", "program": "dft", "known_error": "In our tests on 74 crystals, none a known magnet or with a U, 83 quadrupole couplings lay typically 10% from the measured ones, but small ones can be far off, and in four salts with nearly degenerate d orbitals Fe's Mössbauer splittings were mostly 1.6 to 3 times too large."}, "notes": ["The gradients are for atoms at rest. Vzz is the tensor's principal value of largest size. A site's number counts its element's sites in the structure's order.", "The gradients are those of the magnetic state, whose order, uneven filling of the orbitals or slight distortion can give a site a gradient or an asymmetry that the structure's symmetry forbids. Where it makes a site's atoms differ, the largest is given.", "The remaining notes are on the crystal's structure and ground state.", "Without a U, r²SCAN can turn an insulating oxide or halide with moments into a metal.", "r²SCAN can give a metal moments that are too large, or that the real one lacks, and can choose the wrong order."], "caution": "Some of these results are doubtful; see the notes after them.", "structure": {"cell": {"a": 5.913, "b": 5.642, "c": 9.952, "beta": 121.71}, "sites": [["Ag", "4e", 0.3147, 0.0557, 0.7894], ["Rh", "2a", 0, 0, 0], ["F", "4e", 0.0285, 0.1275, 0.1892], ["F", "4e", 0.2984, 0.1899, 0.034], ["F", "4e", 0.2675, 0.7405, 0.6241]], "relaxed_in": "r²SCAN", "starting_structure": "a calculated one from the Alexandria database"}, "values": {"sites": {"Ag": {"Vzz_1e21_V_per_m2": 2.87, "asymmetry": 0.44, "Vzz_axis": "at 47° to its shortest bond (to F)"}, "Rh": {"Vzz_1e21_V_per_m2": -9.71, "asymmetry": 0.54}, "F1": {"Vzz_1e21_V_per_m2": -13.5, "asymmetry": 0.85}, "F2": {"Vzz_1e21_V_per_m2": 13.6, "asymmetry": 0.19}, "F3": {"Vzz_1e21_V_per_m2": 15.1, "asymmetry": 0.58}}}, "ground_state": {"method": "r²SCAN", "program": "dft", "energy_above_hull_meV_per_atom": 13, "magnetic_order": "ferromagnetic"}, "notes_on_the_results": {"notes": ["By Löwdin's projections, Ag's d orbitals hold 9.81 electrons, and dxy + dx²−y² − (dxz + dyz)/2 − dz² is −0.01, with z along the axis of Vzz. These counts move charge from anions to cations, so they compare only between sites with like neighbours, and to about 0.03 electron. A positive imbalance makes Vzz more positive, but uneven p orbitals, which aren't counted, often outweigh it.", "At Rh, F1, F2 and F3, a coarser mesh of k-points may change the gradient by up to a quarter, or by 0.04 × 10²¹ V/m² where it is small.", "Where the asymmetry is near 1, Vzz's sign and axis say little.", "The remaining notes are on the crystal's structure and ground state.", "The crystal's relaxation moved far from the starting structure.", "Started from a learned potential's guess instead, DFT relaxes the crystal into another form, with space group P2_1/c and 14.93 Å³ per atom, which is 5 meV per atom lower.", "The crystal lies 13 meV per atom above another structure of this formula, one from OQMD in space group P4_2/mnm.", "The ground state leaves out spin–orbit coupling, which is strong on Rh, and can change or remove the moments, and with them the order and any gap."]}, "run_times": {"this_property": ["r²SCAN single point with electric field gradients, 2 runs (18 atoms, spin-polarised): 1.9 min (350 k-points) and 4.2 min (648 k-points) on 16 vCPUs (AMD EPYC).", "r²SCAN single point (18 atoms, 400 k-points, spin-polarised): 2.8 min on 16 vCPUs (AMD EPYC).", "Together these used 2.3 vCPU-hours."]}}